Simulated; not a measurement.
{"layers_of": "CH3C", "formula": "C2H3", "series": "Only the coverage changes.", "face": "IrSi(011)", "about": "Part of a network of reactions for the thermal atomic layer deposition of IrSi on itself. The slab was cut from the crystal at rev-vdW-DF2's lattice (a = 5.556, b = 3.295, c = 6.265 Å), and is 7.4 Å thick, with its lowest 50% of atoms held and Si outermost. In rev-vdW-DF2 it had the lowest surface energy, by only 1 to 3%, of 38 endings of 9 low-index faces that aren't polar, each in its smallest cell, at chemical potentials midway between those of the film's equilibria with its two neighbouring solids. In rev-vdW-DF2's tests of this slab with Cl, CO and an adatom, a finer k-mesh than the energies' moved an energy of adsorption by up to 0.03 eV (1.6%), and more held layers by 0.07 eV (4.1%), where the percentages are of those energies' mean size.", "method": "Plane-wave PAW DFT in our DFT code. rev-vdW-DF2 made the structures and vibrations, from starts that learned potentials proposed, and r²SCAN+rVV10, optB88-vdW and RPBE are single points on those structures. optB88-vdW is close kin to rev-vdW-DF2, so their agreement shows little. RPBE has no dispersion, so it binds large fragments too weakly, to the slab and to each other. A star marks what is adsorbed. Energies are electronic, with no zero-point energy unless they say so. PET-MAD ran with D3 dispersion. The slab is Ir48Si48, with its lowest 48 atoms held, in a cell of 1.57 nm² by 25 Å, with a dipole correction. Its k-mesh is 2×2 shifted for structures and 2×2 shifted for energies, which are extrapolated from a Gaussian smearing of 0.2 eV. Each energy had a search for lower electronic states. rev-vdW-DF2's also tested for a magnet, and the other methods have spin only where it found one. Each layer is the lowest that was found with every copy whole and touching the slab, and with no atom of the slab over about 1.8 Å from its site. It has to repeat with the cell, so an order that doesn't fit is missed. Copies may not come within bonding distance, of about 1.25 single bonds, except by metal, Si or B atoms, or as bare P. Nothing here tests a layer against breaking up, or against a compound of the film.", "known_errors": ["Against 9 binding energies of H, O and small molecules on Ru, Rh and Ir, derived from measurements, the mean absolute error was 0.33 eV (29% of the mean size) in rev-vdW-DF2, 0.49 (43%) in r²SCAN+rVV10, 0.33 (29%) in optB88-vdW and 0.29 (25%) in RPBE. In rev-vdW-DF2, all of them were too strong. RPBE's error is mostly that of NH₃ and two alkanes, which it binds too weakly or not at all. In rev-vdW-DF2, 7 differences between them of over 0.2 eV (0.61 on average) were 25% off, and 100% had the right sign. So rev-vdW-DF2 missed our pass mark (0.2 eV and 25%, with differences under 50% off and 85% right in sign). Trends between faces are barely tested. No measured case had a halogen, a precursor or a large ligand, or was on Mo or a compound.", "Against the 7 densest layers seen in vacuum on Ru and Rh, the mean absolute error was 0.10 of a layer (17% of the mean size) in rev-vdW-DF2, 0.14 (23%) in r²SCAN+rVV10, 0.10 (17%) in optB88-vdW and 0.08 (14%) in RPBE. Ours end where one more molecule binds by under 30 kT, partly at assumed temperatures, and Cl's and Br's were 56% and 31% too dense in rev-vdW-DF2, though slow sticking may limit the measured ones. Against 2 measured falls of binding with coverage on Ru, the mean absolute error was 0.18 eV (41% of the mean size) in rev-vdW-DF2, 0.15 (34%) in r²SCAN+rVV10, 0.18 (40%) in optB88-vdW and 0.07 (16%) in RPBE. So rev-vdW-DF2 met our pass mark (20% in the layers, and 0.2 eV and 50% in the falls). No measured case was of a large ligand, or on Mo or a compound.", "For 42 random fragments and faces, a search twice as long from another seed differed by 0.010 eV a copy on average over 216 counts (4% of their mean change with coverage), and 0.24 at worst, where no atom of the slab had moved by over 0.8 Å. Where one had, it was 0.037 eV a copy on average over 69 counts (11% of their mean change with coverage), and 0.23 at worst.", "In 54 random cases with no spin in the narrower cells, VASP's r²SCAN+rVV10 gave the changes in a copy's mean energy with coverage within 0.011 eV of this program's on average (2.4% of their mean size), and 0.05 eV at worst."], "search": "At each count the learned potential PET-MAD began 64 to 112 relaxations, of ordered and random arrangements and of changes to the lowest. Another learned potential also ranked the lowest, with short anneals. DFT relaxed up to 4 of each count, and a lower one may exist.", "reaction": "2 CH4(g) → CH3C* + 2.5 H2(g)", "how_to_read": "A further copy's energy is the mean for those added since the row before. Structures have z from the clean slab's highest atom, and leave out H. Distances between copies leave out H. Only the last listed copy vibrates, with everything else still, and it needn't be a typical one.", "clean_face_in_rev-vdW-DF2": {"sides_Å": [[13.18, 0.0], [-5.57, 11.94]], "repeats_of_its_smallest_cell": 4, "work_function_eV": 4.95, "highest_atoms_Å": "Si 3.93 8.14 -1.54; Si -0.75 11.13 -1.54; Si 8.62 5.16 -1.54; Si 0.13 2.17 -1.54; Si 5.28 11.49 -1.54; Si 6.16 2.53 -1.54; Si -3.21 8.50 -1.54; Si 1.47 5.52 -1.54; Ir 6.87 0.32 -0.82; Ir 2.18 3.30 -0.82; Ir 5.99 9.27 -0.82; Ir -2.50 6.29 -0.82; Ir 1.63 7.85 -0.82; Ir -3.06 10.84 -0.82; Ir 6.31 4.87 -0.82; Ir 11.00 1.88 -0.82; Ir 7.51 11.87 -0.60; Ir 8.39 2.92 -0.60; Ir -0.98 8.88 -0.60; Ir 3.71 5.90 -0.60; Ir 3.34 10.33 -0.60; Ir 4.22 1.38 -0.60; Ir 8.02 7.35 -0.60; Ir -0.47 4.36 -0.60; Si 1.00 10.04 0.00; Si 1.89 1.09 0.00; Si 5.69 7.06 0.00; Si 10.38 4.07 0.00; Si 9.12 0.68 0.00; Si 4.43 3.66 0.00; Si 8.24 9.63 0.00; Si -0.25 6.65 0.00"}, "layers": [{"copies": 1, "per_nm²": 0.6, "each_further_copy_eV": {"rev-vdW-DF2": 2.14, "r²SCAN+rVV10": 2.35, "optB88-vdW": 2.12, "RPBE": 2.69, "range": "0.57 eV, 25% of their mean size (0.23 eV without RPBE)", "signs": "agree"}, "in_rev-vdW-DF2": {"copies_by_their_bonds": {"C to 2 Ir": 1}, "bonds_to_the_slab_Å": {"C–Ir": "1.92 to 1.93"}, "mean_bader_charge_e": -0.1, "work_function_eV": 4.54, "largest_move_of_a_slab_atom_Å": 0.4, "the_last_copy's_wavenumbers_cm-1": "65 116 177 365 455 544 911 997 1181 1315 1376 1407 2902 2970 3009", "structure_Å": "C 0.85 3.73 1.01; C 0.89 3.57 2.48"}}, {"copies": 4, "per_nm²": 2.5, "each_further_copy_eV": {"rev-vdW-DF2": 2.13, "r²SCAN+rVV10": 2.3, "optB88-vdW": 2.19, "RPBE": 2.94, "range": "0.81 eV, 34% of their mean size (0.17 eV without RPBE)", "signs": "agree"}, "mean_of_all_copies_eV": {"rev-vdW-DF2": 2.13, "r²SCAN+rVV10": 2.31, "optB88-vdW": 2.18, "RPBE": 2.88}, "in_rev-vdW-DF2": {"copies_by_their_bonds": {"C to 2 Ir and 1 Si": 4}, "bonds_to_the_slab_Å": {"C–Ir": "2.09 to 2.19", "C–Si": "1.83"}, "to_the_nearest_other_copy_Å": "4.00", "mean_bader_charge_e": -0.86, "work_function_eV": 4.41, "largest_move_of_a_slab_atom_Å": 0.44, "the_last_copy's_wavenumbers_cm-1": "148 185 220 347 387 507 951 995 1127 1330 1395 1401 2890 2943 2962", "structure_Å": "C 11.44 3.01 0.77; C 12.07 2.59 2.05; C 2.06 8.98 0.77; C 2.70 8.56 2.05; C 6.82 10.14 0.77; C 6.18 10.54 2.05; C 3.02 4.17 0.77; C 2.37 4.57 2.05"}}, {"copies": 6, "per_nm²": 3.8, "mean_of_all_copies_eV": {"rev-vdW-DF2": 2.13, "r²SCAN+rVV10": 2.33, "optB88-vdW": 2.16, "RPBE": 2.86}, "in_rev-vdW-DF2": {"copies_by_their_bonds": {"C to 2 Ir and 1 Si": 6}, "bonds_to_the_slab_Å": {"C–Ir": "2.09 to 2.22", "C–Si": "1.82 to 1.89"}, "to_the_nearest_other_copy_Å": "3.35 to 4.04", "mean_bader_charge_e": -0.88, "work_function_eV": 4.14, "largest_move_of_a_slab_atom_Å": 0.98, "the_last_copy's_wavenumbers_cm-1": "146 185 204 333 393 518 953 993 1145 1333 1391 1395 2873 2928 2958", "structure_Å": "C 3.38 3.99 0.68; C 2.79 4.44 1.99; C 6.82 10.19 0.81; C 6.15 10.60 2.08; C 2.09 8.93 0.81; C 2.73 8.50 2.09; C 6.69 3.53 0.91; C 7.05 4.21 2.20; C -1.64 7.19 0.82; C -2.28 7.54 2.11; C -2.64 11.98 0.83; C -2.05 11.58 2.13"}}, {"copies": 8, "per_nm²": 5.1, "mean_of_all_copies_eV": {"rev-vdW-DF2": 2.12, "r²SCAN+rVV10": 2.28, "optB88-vdW": 2.13, "RPBE": 2.84}, "in_rev-vdW-DF2": {"copies_by_their_bonds": {"C to 2 Ir and 1 Si": 5, "C to 1 Ir and 2 Si": 2, "C to 2 Ir": 1}, "bonds_to_the_slab_Å": {"C–Ir": "1.92 to 2.37", "C–Si": "1.78 to 1.86"}, "to_the_nearest_other_copy_Å": "2.86 to 3.78", "mean_bader_charge_e": -0.97, "work_function_eV": 3.9, "largest_move_of_a_slab_atom_Å": 1.1, "the_last_copy_is_bonded": "C to 2 Ir and 1 Si", "the_last_copy's_wavenumbers_cm-1": "172 223 259 380 457 514 971 993 1112 1332 1398 1402 2875 2925 2974", "structure_Å": "C 2.08 2.57 1.20; C 1.16 3.16 2.22; C 5.98 8.56 1.25; C 5.13 9.25 2.27; C 2.59 6.72 1.07; C 2.43 6.94 2.52; C 9.85 2.75 1.01; C 9.85 2.41 2.46; C -4.45 10.44 0.80; C -4.16 10.88 2.23; C 4.95 4.40 0.89; C 5.51 4.65 2.28; C -1.79 7.15 0.75; C -2.49 7.44 2.03; C 7.57 1.05 0.72; C 6.79 1.18 1.99"}}, {"copies": 10, "per_nm²": 6.4, "mean_of_all_copies_eV": {"rev-vdW-DF2": 2.13, "r²SCAN+rVV10": 2.3, "optB88-vdW": 2.12, "RPBE": 2.87}, "in_rev-vdW-DF2": {"copies_by_their_bonds": {"C to 2 Ir and 1 Si": 5, "C to 2 Ir": 2, "C to 1 Ir and 2 Si": 2, "C to 2 Si": 1}, "bonds_to_the_slab_Å": {"C–Ir": "1.93 to 2.37", "C–Si": "1.77 to 1.86"}, "to_the_nearest_other_copy_Å": "2.97 to 3.38", "mean_bader_charge_e": -0.96, "work_function_eV": 3.72, "largest_move_of_a_slab_atom_Å": 1.13, "the_last_copy_is_bonded": "C to 1 Ir and 2 Si", "the_last_copy's_wavenumbers_cm-1": "137 205 282 351 444 620 984 1042 1164 1338 1409 1425 2885 2965 3004", "structure_Å": "C 9.55 2.85 1.02; C 9.07 2.60 2.41; C 4.99 4.37 0.85; C 5.62 4.49 2.22; C 0.33 8.97 0.94; C 0.06 8.76 2.42; C -4.46 10.38 0.88; C -3.86 10.62 2.26; C 11.97 0.70 1.18; C 11.96 0.83 2.65; C 6.43 8.02 1.74; C 6.21 8.02 3.22; C 2.16 2.56 1.21; C 1.29 3.22 2.24; C 2.62 6.62 1.18; C 2.57 6.63 2.66; C -1.91 7.02 0.78; C -2.77 7.16 2.00; C 3.01 10.88 1.24; C 3.90 10.29 2.29"}}, {"copies": 12, "per_nm²": 7.6, "mean_of_all_copies_eV": {"rev-vdW-DF2": 2.36, "r²SCAN+rVV10": 2.53, "optB88-vdW": 2.37, "RPBE": 3.14}, "in_rev-vdW-DF2": {"copies_by_their_bonds": {"C to 2 Ir and 1 Si": 4, "C to 2 Ir and 2 Si": 4, "C to 2 Ir": 2, "C to 1 Ir and 2 Si": 2}, "bonds_to_the_slab_Å": {"C–Ir": "1.93 to 2.30", "C–Si": "1.78 to 2.42"}, "to_the_nearest_other_copy_Å": "3.09 to 3.44", "mean_bader_charge_e": -0.95, "work_function_eV": 3.59, "largest_move_of_a_slab_atom_Å": 1.05, "the_last_copy_is_bonded": "C to 2 Ir and 2 Si", "the_last_copy's_wavenumbers_cm-1": "153 208 228 340 385 507 976 1016 1118 1340 1416 1430 2916 2962 2990", "structure_Å": "C 11.87 0.80 1.11; C 11.89 0.78 2.59; C -3.64 6.41 0.92; C -3.15 7.32 2.03; C 9.71 3.12 0.82; C 9.27 2.80 2.25; C 0.34 9.09 0.82; C -0.10 8.77 2.25; C 5.16 4.80 1.03; C 5.77 5.04 2.39; C -4.21 10.76 1.03; C -3.61 11.00 2.39; C 5.74 0.44 0.92; C 6.23 1.35 2.03; C 6.57 8.18 1.04; C 6.58 8.52 2.52; C 2.91 11.01 1.24; C 3.75 10.46 2.36; C 2.49 6.77 1.11; C 2.50 6.75 2.59; C -0.89 5.04 1.25; C -0.07 4.48 2.36; C 2.77 2.21 1.05; C 2.78 2.56 2.51"}}, {"copies": 13, "per_nm²": 8.3, "mean_of_all_copies_eV": {"rev-vdW-DF2": 2.46, "r²SCAN+rVV10": 2.65, "optB88-vdW": 2.45, "RPBE": 3.28}, "in_rev-vdW-DF2": {"copies_by_their_bonds": {"C to 2 Ir and 1 Si": 7, "C to 1 Ir and 2 Si": 2, "C to 2 Ir": 2, "C to 2 Si": 1, "C to 1 Ir and 1 Si": 1}, "bonds_to_the_slab_Å": {"C–Ir": "1.91 to 2.31", "C–Si": "1.76 to 1.90"}, "to_the_nearest_other_copy_Å": "2.89 to 3.31", "mean_bader_charge_e": -0.93, "work_function_eV": 3.58, "largest_move_of_a_slab_atom_Å": 1.12, "the_last_copy_is_bonded": "C to 1 Ir and 1 Si", "the_last_copy's_wavenumbers_cm-1": "185 276 352 382 431 557 919 1015 1169 1320 1408 1427 2898 2944 2968", "structure_Å": "C 9.57 3.18 0.78; C 9.00 2.87 2.16; C -0.91 5.01 1.22; C -0.01 4.55 2.33; C 2.90 11.02 1.22; C 3.74 10.53 2.36; C 2.52 2.54 1.94; C 2.35 2.74 3.41; C 6.48 7.91 1.12; C 6.51 8.16 2.60; C -2.70 11.84 0.72; C -2.23 11.21 2.00; C 5.72 0.36 0.74; C 6.09 1.30 1.86; C 5.03 4.44 0.82; C 5.63 4.77 2.19; C -3.64 6.45 0.96; C -3.08 7.34 2.06; C 0.40 8.98 0.82; C 0.07 8.57 2.25; C 2.60 6.67 1.03; C 2.78 6.77 2.50; C 11.76 1.14 1.19; C 11.67 1.41 2.64; C -5.33 10.73 1.62; C -5.26 10.90 3.09"}}, {"copies": 14, "per_nm²": 8.9, "mean_of_all_copies_eV": {"rev-vdW-DF2": 2.51, "r²SCAN+rVV10": 2.72, "optB88-vdW": 2.5, "RPBE": 3.36}, "in_rev-vdW-DF2": {"copies_by_their_bonds": {"C to 2 Ir and 1 Si": 9, "C to 2 Ir": 3, "C to 1 Ir and 2 Si": 2}, "bonds_to_the_slab_Å": {"C–Ir": "1.89 to 2.40", "C–Si": "1.77 to 1.87"}, "to_the_nearest_other_copy_Å": "2.72 to 3.20", "mean_bader_charge_e": -0.86, "work_function_eV": 3.5, "largest_move_of_a_slab_atom_Å": 1.25, "the_last_copy_is_bonded": "C to 2 Ir and 1 Si", "the_last_copy's_wavenumbers_cm-1": "191 265 355 390 473 610 980 1000 1098 1337 1419 1439 2911 2984 3033", "structure_Å": "C 4.91 5.84 1.61; C 4.69 6.11 3.07; C -1.32 7.41 0.74; C -1.92 8.06 1.96; C 11.40 0.89 0.88; C 11.62 1.65 2.15; C 3.89 2.86 1.05; C 3.76 2.48 2.52; C 4.80 9.84 1.10; C 5.13 10.08 2.53; C 0.93 3.81 1.15; C 1.07 4.05 2.61; C 1.97 6.80 0.88; C 2.17 7.53 2.17; C 1.16 -0.26 1.69; C 0.89 -0.02 3.14; C 1.85 10.57 1.32; C 2.09 10.63 2.79; C -0.52 12.17 1.08; C -1.00 11.42 2.26; C 7.03 3.95 0.79; C 7.83 4.81 1.75; C 7.75 8.62 0.87; C 7.66 8.11 2.30; C 11.12 4.81 1.03; C 11.11 5.08 2.49; C 8.15 1.39 1.21; C 7.86 1.84 2.62"}}, {"copies": 15, "per_nm²": 9.5, "mean_of_all_copies_eV": {"rev-vdW-DF2": 2.68, "r²SCAN+rVV10": 2.9, "optB88-vdW": 2.67, "RPBE": 3.54}, "in_rev-vdW-DF2": {"copies_by_their_bonds": {"C to 2 Ir and 1 Si": 9, "C to 2 Ir": 3, "C to 1 Ir and 2 Si": 2, "C to 1 Ir and 1 Si": 1}, "bonds_to_the_slab_Å": {"C–Ir": "1.87 to 2.36", "C–Si": "1.77 to 2.41"}, "to_the_nearest_other_copy_Å": "2.80 to 3.19", "mean_bader_charge_e": -0.82, "work_function_eV": 3.36, "largest_move_of_a_slab_atom_Å": 1.27, "the_last_copy_is_bonded": "C to 2 Ir and 1 Si", "the_last_copy's_wavenumbers_cm-1": "226 295 370 383 498 616 919 987 1118 1308 1404 1420 2935 3072 3127", "structure_Å": "C 4.83 9.85 1.09; C 5.20 10.12 2.50; C 7.01 3.95 0.80; C 7.83 4.82 1.73; C 4.99 5.91 1.60; C 4.80 6.19 3.06; C 0.91 -0.12 1.64; C 0.57 0.16 3.08; C -2.15 4.97 0.92; C -2.30 5.36 2.36; C 2.10 6.79 0.82; C 2.41 7.57 2.05; C -0.64 7.64 1.60; C -0.66 7.82 3.09; C 11.33 1.04 0.85; C 11.50 1.87 2.09; C 1.90 10.59 1.30; C 2.24 10.63 2.76; C -0.36 12.53 1.25; C -0.50 12.26 2.69; C 3.80 3.03 1.10; C 3.59 2.86 2.60; C 0.84 3.89 1.18; C 0.84 4.14 2.65; C 8.14 1.43 1.22; C 7.95 1.90 2.64; C 7.76 8.62 0.85; C 7.73 8.09 2.28; C -2.33 9.92 0.89; C -2.52 10.10 2.36"}}, {"copies": 16, "per_nm²": 10.2, "mean_of_all_copies_eV": {"rev-vdW-DF2": 2.82, "r²SCAN+rVV10": 3.02, "optB88-vdW": 2.82, "RPBE": 3.72}, "in_rev-vdW-DF2": {"copies_by_their_bonds": {"C to 2 Ir and 1 Si": 6, "C to 2 Si": 4, "C to 1 Ir and 2 Si": 2, "C to 2 Ir": 2, "C to 1 Ir and 1 Si": 2}, "bonds_to_the_slab_Å": {"C–Ir": "1.95 to 2.35", "C–Si": "1.80 to 2.21"}, "to_the_nearest_other_copy_Å": "2.57 to 3.06", "mean_bader_charge_e": -0.95, "work_function_eV": 3.43, "largest_move_of_a_slab_atom_Å": 1.31, "the_last_copy_is_bonded": "C to 2 Ir and 1 Si", "the_last_copy's_wavenumbers_cm-1": "198 283 314 363 424 659 967 978 1042 1365 1406 1439 2927 2965 3002", "structure_Å": "C 4.16 11.60 0.50; C 4.91 11.22 1.75; C 2.53 8.39 0.55; C 2.76 8.00 1.95; C -2.34 11.36 0.59; C -2.00 10.94 1.97; C 8.90 2.21 1.97; C 8.77 2.24 3.46; C -0.47 8.18 1.97; C -0.60 8.21 3.46; C 5.94 7.92 0.80; C 6.17 8.28 2.26; C 2.14 1.94 0.80; C 2.37 2.31 2.26; C 11.91 2.42 0.55; C 12.13 2.03 1.95; C 7.03 5.39 0.59; C 7.37 4.97 1.97; C 8.28 11.13 1.89; C 8.12 11.13 3.37; C 4.47 5.16 1.89; C 4.31 5.16 3.37; C -2.39 4.72 0.81; C -2.09 5.05 2.28; C 0.36 5.63 0.51; C 1.10 5.25 1.75; C 8.57 8.17 0.95; C 9.38 7.84 2.11; C 4.77 2.20 0.95; C 5.58 1.87 2.11; C 1.41 10.69 0.81; C 1.71 11.02 2.28"}}], "denser_layers": "With 17 copies PET-MAD's relaxations left no such layer: two copies came within bonding distance (32 starts). DFT didn't try that count. So the last row is where the search ended, and a real layer may saturate before or after it.", "unevenness": "In rev-vdW-DF2 these counts lie above patches of a thinner and a denser layer: 13 (0.32 eV a cell). Either the copies gather into islands, or the denser layer rebuilds the face, or the cell or the search missed a lower arrangement.", "lower_structures": ["In rev-vdW-DF2, with 16 in the cell, a start in which two copies came within bonding distance ended 0.22 eV a cell lower, so that layer is at best metastable."], "whether_the_methods_agree_on_further_copies": {"margin_eV": 0.05, "on_each_member's_sign": {"agree": 2, "disagree": 0}, "on_each_pair's_order": {"agree": 0, "disagree": 0, "too_close_to_tell": 1}}, "doubts": ["Some of these results are doubtful; see the notes after them."], "notes_on_the_results": {"doubts": ["With 6, 8, 10, 12, 13, 14, 15, 16 in the cell, atoms of the slab move by up to 1.3 Å, which the listed structures don't show. So those energies include a lifting of atoms or a rebuilding of the face, which wasn't searched for itself. They can lie several eV a cell above the lowest, so no further copy's energy is listed between such a row and the next."]}, "run_times": ["a search for a fragment's layers with the learned potential PET-MAD (196 atoms): 9,536 s on 16 vCPUs (AMD EPYC).", "anneals by molecular dynamics, and relaxations with a learned potential, and not DFT, 10 runs (101 to 176 atoms): 38 to 179 s each on one shared H100.", "relaxations with a learned potential, and not DFT, 10 runs (101 to 176 atoms): 1 to 3 s each on one shared H100.", "rev-vdW-DF2 relaxation of a slab in our DFT code, 36 runs (96 to 176 atoms): 55 to 935 s each on 16 vCPUs (AMD EPYC, Intel Xeon).", "rev-vdW-DF2 single point on a slab in our DFT code, with a search for lower electronic states, 12 runs (96 to 176 atoms): 29 to 844 s each on 16 vCPUs (AMD EPYC, Intel Xeon).", "r²SCAN+rVV10 single point on a slab in our DFT code, with a search for lower electronic states, 11 runs (96 to 176 atoms): 116 to 309 s each on 16 vCPUs (AMD EPYC, Intel Xeon).", "optB88-vdW single point on a slab in our DFT code, with a search for lower electronic states, 11 runs (96 to 176 atoms): 31 to 72 s each on 16 vCPUs (AMD EPYC).", "RPBE single point on a slab in our DFT code, with a search for lower electronic states, 11 runs (96 to 176 atoms): 21 to 56 s each on 16 vCPUs (AMD EPYC).", "rev-vdW-DF2 force constants of an adsorbate by finite differences in our DFT code, 10 runs (101 to 176 atoms): 771 to 1,489 s each on 16 vCPUs (AMD EPYC, Intel Xeon)."]}